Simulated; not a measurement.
{"formula": "Ba2Mg3ZnSn4", "space_group": "P-4m2", "property": "relaxed structure and formation energy", "method": {"name": "r²SCAN", "program": "dft", "known_error": "On alloys and other crystals with few anions or none in our tests, it missed measured formation enthalpies by 0.05 eV per atom and volumes by 1.5% on average. Its competing phases and elements may have used any of our builds. Put on one zero, their energies agreed within 0.13 meV per atom in nine of ten, but about one magnetic run in fifty ended in another state."}, "notes": ["A learned potential took the relaxation's first steps, and DFT finished it. No distortion of lower symmetry was looked for, except any that an order of spins or orbitals brings, so the crystal may be unstable against one.", "The values with spin–orbit coupling rest on a further run, with no atom moved. All the others leave it out.", "The hull is built from a list of measured and predicted phases of these elements, in the same method. Most of those were relaxed by a learned potential and then loosely by DFT, which in a few left the potential's cell as it was.", "The states at the Fermi level are averaged over about 0.1 eV.", "A label such as Mg1 counts that element's sites, in the structure's order.", "The formation energy is relative to bcc Ba, hcp Mg, hcp Zn and grey Sn.", "Our list of phases has no other structure of this formula, so none was compared.", "r²SCAN puts grey tin, the reference for Sn, about 0.1 eV per atom too far below white tin, the metal (against the real difference in Mehl et al., arXiv:2010.07168). So a metal's formation energy can be about 0.1 eV too high for each Sn atom, as our fit to measured intermetallics also finds, with a wide scatter. That changes its energy above the hull only where elemental Sn is a competing phase."], "values": {"formation_energy_eV_per_atom": -0.513, "energy_above_hull_meV_per_atom": 46, "cohesive_energy_eV_per_atom": 2.89, "band_gap_eV": 0.0, "states_at_fermi_level_per_eV_per_atom": 0.21, "unenhanced_sommerfeld_coefficient_mJ_per_K2_per_mol_of_atoms": 0.49, "density_g_per_cm3": 5.21, "volume_Å3_per_atom": 28.32, "magnetic_order": "none", "formation_energy_with_spin_orbit_eV_per_atom": -0.515, "band_gap_with_spin_orbit_eV": 0.0, "states_at_fermi_level_with_spin_orbit_per_eV_per_atom": 0.21, "dimensions_of_bonding": 3, "is_polar": false, "nearest_neighbours_Å": {"Mg–Sn": 2.81, "Zn–Sn": 2.88, "Ba–Sn": 3.7}, "neighbours": {"Ba": "8 Sn (4 at 3.70 and 4 at 3.92 Å), 6 Mg (4 at 3.72 and 2 at 3.80 Å) and 2 Zn at 3.80 Å [1 more Sn at 4.47 Å]", "Mg1": "4 Sn at 2.88 Å, 4 Zn at 3.44 Å and 4 Ba at 3.80 Å", "Mg2": "5 Sn (1 at 2.81 and 4 at 2.93 Å) and 4 Ba at 3.72 Å", "Zn": "4 Sn at 2.88 Å, 4 Mg at 3.44 Å and 4 Ba at 3.80 Å", "Sn1 and Sn2": "4 Mg at 2.93 Å, 4 Sn at 3.44 Å and 4 Ba at 3.92 Å [distorted cuboctahedron]", "Sn3": "3 Mg (1 at 2.81 and 2 at 2.88 Å), 2 Zn at 2.88 Å and 4 Ba at 3.70 Å"}, "lowest_mixture_of_other_formulas": [{"formula": "BaMg2Sn2", "space_group": "P4/nmm", "share_of_atoms": 0.5, "formation_energy_eV_per_atom": -0.578, "structure_is_from": "the Materials Project"}, {"formula": "BaMgZnSn2", "space_group": "P4/nmm", "share_of_atoms": 0.5, "formation_energy_eV_per_atom": -0.54, "structure_is_from": "our own calculations"}], "energy_above_that_mixture_meV_per_atom": 46}, "structure": {"cell": {"a": 4.859, "c": 11.996}, "sites": [["Ba", "2g", 0, 0.5, 0.2437], ["Mg", "1a", 0, 0, 0], ["Mg", "2g", 0, 0.5, 0.6365], ["Zn", "1b", 0.5, 0.5, 0], ["Sn", "1c", 0.5, 0.5, 0.5], ["Sn", "1d", 0, 0, 0.5], ["Sn", "2g", 0, 0.5, 0.871]], "relaxed_in": "r²SCAN", "before_relaxation": {"source": "a calculated one from the Alexandria database", "space_group": "P-4m2", "cell": {"a": 4.878, "c": 12.098}, "sites": [["Ba", "2g", 0, 0.5, 0.2439], ["Mg", "1a", 0, 0, 0], ["Mg", "2g", 0, 0.5, 0.6369], ["Zn", "1b", 0.5, 0.5, 0], ["Sn", "1c", 0.5, 0.5, 0.5], ["Sn", "1d", 0, 0, 0.5], ["Sn", "2g", 0, 0.5, 0.8709]]}}, "notes_on_the_results": {"notes": ["No moments survive from a start with parallel spins.", "Its electrons could fill whole bands, but these overlap the next by at least 0.71 eV."]}, "run_times": {"relaxation_and_ground_state": ["The learned potential PET-MAD, first guess at the structure, which DFT may not use (10 atoms): 18 s on 4 vCPUs (AMD EPYC).", "r²SCAN single point, 4 runs (10 atoms): from 10 s (100 k-points, light settings) to 22 s (294 k-points) on 4 vCPUs (AMD EPYC), summing to 66 s.", "r²SCAN relaxation (10 atoms, 128 k-points, 5 steps): 13 s on 16 vCPUs (AMD EPYC).", "r²SCAN single point with band energies, 2 runs (10 atoms, 192 k-points): 16 s (bands at 102 k-points) and 21 s (bands at 271 k-points) on 16 vCPUs (AMD EPYC).", "r²SCAN single point with band energies, 2 runs (10 atoms, 192 k-points): 19 s (bands at 10 k-points) and 21 s (bands at 7 k-points) on 4 vCPUs (AMD EPYC).", "r²SCAN single point with density of states (10 atoms, 72 k-points, 576-point k-mesh for the density of states): 33 s on 4 vCPUs (AMD EPYC).", "r²SCAN+SOC single point with density of states (10 atoms, 72 k-points, 576-point k-mesh for the density of states): 28 s on 16 vCPUs (AMD EPYC).", "Together these used 31 vCPU-minutes."]}}